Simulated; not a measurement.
{"formula": "CsZnPO4", "space_group": "Pnma", "property": "effective masses", "method": {"name": "r²SCAN without spin–orbit coupling or phonons, as the bare bands' conductivity masses, averaged over each edge's carriers at 300 K", "program": "The DFT code and BoltzTraP2 26.3.1", "known_error": "We have no test on bands as narrow as its holes', whose masses depend strongly on the functional, and whose real carriers often hop as small polarons, while in our tests the electrons' masses of 12 semiconductors were 8% off HSE06's."}, "notes": ["A carrier's mass is the harmonic mean over directions.", "The distance to the next band is the least at one k-point, among the states within 0.1 eV of the edge.", "Coordinates of k are in the reciprocal axes of the conventional cell.", "The remaining notes are on the crystal's structure and ground state.", "The gap in r²SCAN is typically 20 to 30% too narrow, by our tests."], "caution": "The crystal's structure or ground state is in some doubt; see the notes after the results.", "structure": {"cell": {"a": 8.806, "b": 5.523, "c": 9.723}, "sites": [["Cs", "4c", 0.0046, 0.25, 0.2084], ["Zn", "4c", 0.3231, 0.25, 0.9175], ["P", "4c", 0.2129, 0.25, 0.5775], ["O", "4c", 0.0398, 0.25, 0.5782], ["O", "4c", 0.2764, 0.25, 0.7238], ["O", "8d", 0.2257, 0.5245, 1.0015]], "relaxed_in": "r²SCAN", "starting_structure": "a calculated one from the Materials Project"}, "values": {"electron_mass_mₑ": 0.45, "electron_masses_by_direction_mₑ": {"along c": 0.44, "along b": 0.44, "along a": 0.46}, "electron_density_of_states_mass_mₑ": 0.44, "effective_density_of_conduction_states_at_300_K_per_cm3": 7.4e+18, "conduction_bottom_at": "Γ", "distance_to_the_next_conduction_band_eV": 1.47, "hole_mass_mₑ": 4.7, "hole_masses_by_direction_mₑ": {"along b": 1.9, "along c": 14, "along a": 21}, "hole_density_of_states_mass_mₑ": 9.1, "effective_density_of_valence_states_at_300_K_per_cm3": 6.8e+20, "valence_top_at": "near k = (0.36, 0, 0)", "distance_to_the_next_valence_band_eV": 0.0}, "ground_state": {"method": "r²SCAN", "program": "dft", "energy_above_hull_meV_per_atom": 15, "magnetic_order": "none"}, "notes_on_the_results": {"notes": ["The valence band comes within 0.02 eV of its top at Γ too.", "The remaining notes are on the crystal's structure and ground state.", "The crystal lies 15 meV per atom above another structure of this formula, one from the Materials Project in space group P2_1/c."]}, "run_times": {"this_property": ["r²SCAN single point with band energies, 5 runs (28 atoms, 24 k-points): from 10 s (bands at 30 k-points) to 43 s (bands at 320 k-points) on 16 vCPUs (AMD EPYC), summing to 2.3 min.", "r²SCAN single point with band energies, 2 runs (28 atoms, 24 k-points): 12 s (bands at 9 k-points) and 19 s (bands at 1 k-point) on 4 vCPUs (AMD EPYC).", "BoltzTraP2, band interpolation and Boltzmann transport (28 atoms, 12 bands, 433 irreducible k-points): 9 s on 4 vCPUs (AMD EPYC).", "Together these used 40 vCPU-minutes."]}}